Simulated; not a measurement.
{"formula": "TaC", "space_group": "Fm-3m", "property": "relaxed structure and ground state", "method": {"name": "optB86b-vdW", "program": "VASP 6.6.1", "in_general": "The crystal is relaxed with density functional theory in VASP, a plane-wave PAW code, using optB86b-vdW, a nonlocal van der Waals functional, with spin. DFT starts from a learned potential's guess (PET-MAD or PET-OMat) where that lies near the starting structure, and from the starting structure too where the guess goes far. A few collinear magnetic orders are tried wherever a moment survives, and the relaxation keeps the starting symmetry unless such an order lowers it. All this is at 0 K, for perfectly ordered crystals, without zero-point energy, spin–orbit coupling or a Hubbard U. VASP gives the energies, forces and stresses, and our own optimiser moves the atoms and the cell, with the stress corrected for the finite cutoff."}, "structure": {"cell": {"a": 4.462}, "sites": [["Ta", "4a", 0, 0, 0], ["C", "4b", 0.5, 0.5, 0.5]], "relaxed_in": "optB86b-vdW", "starting_structure": "a measured one from the Crystallography Open Database", "before_relaxation": {"space_group": "Fm-3m", "cell": {"a": 4.454}, "sites": [["Ta", "4a", 0, 0, 0], ["C", "4b", 0.5, 0.5, 0.5]]}}, "values": {"volume_Å3_per_atom": 11.1, "density_g_per_cm3": 14.43, "formation_energy_eV_per_atom": -0.678, "band_gap_eV": 0.0, "magnetic_order": "none"}, "measured": ["Measured at an unlisted temperature: a = 4.454 Å (Wyckoff, Crystal Structures, volume 1, 1963; COD 9008731). The relaxed volume is 0.5% larger."], "notes_on_the_results": {"notes": ["Relaxed TaC: space group Fm-3m, 2 atoms in the primitive cell, 11.10 Å³ per atom, 14.43 g/cm³", "Neighbours: Ta has 6 C at 2.23 Å and 12 Ta at 3.15 Å [TaC₆ octahedron]. C has 6 Ta at 2.23 Å.", "Formation energy: −0.678 eV per atom, from bcc Ta (space group Im-3m) and graphite (space group P6_3/mmc).", "Magnetism: no moments. No lower state came from starting with parallel spins.", "Band gap (optB86b-vdW): none, so it is a metal. The density of states at the Fermi level, averaged over about 0.1 eV, is 0.32 per eV per atom."]}, "run_times": {"this_calculation": ["VASP, optB86b-vdW single point, 3 runs (2 atoms, light settings): from 11 s (12×12×12 k-mesh) to 19 s (12×12×12 k-mesh, spin-polarised) on 16 vCPUs (Intel Xeon), summing to 46 s.", "The learned potential PET-OMat, finite-difference Hessian to precondition DFT's relaxation, 2 runs (2 atoms): 9 to 10 s each on 4 vCPUs (AMD EPYC).", "VASP, optB86b-vdW relaxation, 2 runs (2 atoms, 3 steps): 33 s (13×13×13 k-mesh) and 33 s (17×17×17 k-mesh) on 16 vCPUs.", "VASP, optB86b-vdW single point with band energies (2 atoms, 2,000 k-points, bands at 177 k-points): 22 s on 16 vCPUs (AMD EPYC).", "Together these used 37 vCPU-minutes."]}}